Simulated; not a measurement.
{"formula": "YHfIn", "space_group": "P4/nmm", "property": "plasma frequency and Fermi velocity", "method": {"name": "r²SCAN", "program": "The DFT code and BoltzTraP2 26.3.1", "known_error": "In our tests on 28 metals, its plasma frequencies missed the measured ones by 13% in the median and were mostly too high, most of all in the magnets Fe and FeSn, at 1.7 and 2.6 times the measured."}, "notes": ["BoltzTraP2 interpolated the bands from 459 irreducible k-points. The sums over the Fermi surface are at 300 K, without spin–orbit coupling. The plasma frequency is Drude's, unscreened. All electrons are taken to have one mean free path λ, which isn't calculated. Correlations that make electrons heavier are left out.", "These are the figures of the magnetic order that is given, and can change much with that order."], "caution": "The crystal's structure or ground state is in some doubt; see the notes after the results.", "structure": {"origin_choice": 2, "cell": {"a": 4.375, "c": 8.239}, "sites": [["Y", "2c", 0.25, 0.25, 0.3389], ["Hf", "2a", 0.75, 0.25, 0], ["In", "2c", 0.25, 0.25, 0.738]], "relaxed_in": "r²SCAN", "starting_structure": "a calculated one from the Alexandria database"}, "values": {"plasma_frequency_eV": 2.82, "rms_fermi_velocity_1e5_m_per_s": 3.73, "resistivity_times_mean_free_path_1e-16_ohm_m2": 23.9, "lowest_plasma_frequency_eV": 1.02, "highest_plasma_frequency_eV": 3.37, "resistivity_times_mean_free_path_along_best_axis_1e-16_ohm_m2": 16.7, "resistivity_times_mean_free_path_along_worst_axis_1e-16_ohm_m2": 176}, "ground_state": {"method": "r²SCAN", "program": "dft", "energy_above_hull_meV_per_atom": 72, "magnetic_order": "antiferromagnetic"}, "notes_on_the_results": {"notes": ["The plasma frequency is 3.37 eV in the ab plane and 1.02 along c, with a root mean square of 2.82. On their own k-mesh, these sums have 0.57 states per eV and atom at the Fermi level.", "The resistivity times λ is 16.7 × 10⁻¹⁶ Ω m² in the ab plane and 176 along c, with a harmonic mean of 23.9.", "The remaining notes are on the crystal's structure and ground state.", "DFT often gives a metal weak moments that the real one lacks, so this one's may not be real."]}, "run_times": {"this_property": ["r²SCAN single point with band energies, 7 runs (12 atoms, 288 k-points, spin-polarised): from 46 s (bands at 40 k-points) to 2.4 min (bands at 320 k-points) on 16 vCPUs, summing to 8.5 min.", "BoltzTraP2, band interpolation and Boltzmann transport, 4 runs (12 atoms, 26 bands): from 4 s (40 irreducible k-points) to 8 s (459 irreducible k-points) on 4 vCPUs (AMD EPYC), summing to 23 s.", "Together these used 2.3 vCPU-hours."]}}